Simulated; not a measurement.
{"property": "capture of carriers at a defect's level", "host": "monoclinic HfO₂", "formula": "HfO2", "space_group": "P2_1/c", "defect": "F on a site of O next to N on a site of O", "symbol": "F_O–N_O", "level": "(+3/+2)", "lies_on": "site 2 of O's 2 kinds (3 Hf at a mean 2.08 Å in the crystal) and site 2 of O's 2 kinds (3 Hf at a mean 2.08 Å in the crystal)", "method": "Every value is calculated by DFT, and not measured, in our plane-wave PAW DFT code. Each is under its method's name: the screened hybrid HSE06; DD-r²SCAN, which is r²SCAN with a share of 1/ε∞ = 0.22 of unscreened exact exchange; the middle-range hybrid HISS; or plain r²SCAN, whose gap is too narrow. The cell has 144 sites, on r²SCAN's lattice, with one mean-value k-point and smooth cutoffs centred on 510 eV (HSE06 and HISS) and 570 eV (DD-r²SCAN and r²SCAN). Each charge's start came from a search of many sites, shapes and spins in r²SCAN and HSE06, on an earlier build. HSE06 relaxed those starts. To find two states that a downhill path joins, one charge's structure is then given the other charge and relaxed. Each method relaxed both states at those spins, and followed each along the line through the minima, with closed shells kept unpolarised. Lower electronic states were searched for at both minima's structures, and not at the other points. The points take a looser SCF tolerance than the default, which moved a test's energy by under 0.2 meV. Where the carrier leaves its orbital on the defect, the difference of the two curves is extended as a straight line. Levels have Kumagai and Oba's correction (Phys. Rev. B 89, 195205), and count from that method's own band edges. The ions beyond the cell are added, as a second vibration that a point charge displaces, to the relaxation energies, Huang–Rhys factors, light, barriers and cross-sections. Cross-sections follow Alkauskas, Yan and Van de Walle (Phys. Rev. B 90, 075202), on each method's anharmonic curves. All take HSE06's electron–phonon coupling with the bands within 26 meV of the edge, uncorrected for the cell's charge, and a point charge's Sommerfeld factor at HSE06's harmonic mean mass. That analysis is by our own code. There is no spin–orbit coupling, dispersion term, vibrational entropy or narrowing of the gap by vibrations.", "lab_check": {"result": "This kind missed most of the marks that were set before it was compared with measurements. Only its levels passed. The figures are HSE06's, mostly for Si, Ge and GaN, and no gate oxide or silicon nitride was checked.", "levels": "Passed in HSE06 and DD-r²SCAN, and missed in the other two. 55 of 57 were found, and missed by 0.13 eV on average (10% of the gap), and by up to 0.67. DD-r²SCAN's missed by 0.13, HISS's by 0.18 and r²SCAN's by 0.28. Differences within a host missed by 0.14 eV, which is 90% of their mean size, though those over 0.2 eV had the right sign in 93% of pairs. The only three in oxides (Ga₂O₃ and ZnO) were all about 0.4 eV too shallow (34 to 71% of their depth). HSE06's gaps of GaN and AlN are 8% too narrow, and the other hybrids' 5 to 16% too wide. Oxides' gaps may be further off.", "relaxation_energies": "Missed. 20 were too large by 0.17 eV on average (53% of the measured mean), as an offset and not a factor, and the other hybrids' were larger still. In GaN about 0.07 eV of that comes from how the measured ones are defined. Changes within a host were good to 28%, and those over 0.1 eV had the right sign in 96% of pairs. Ten phonon energies were 37% too low, largely as they leave out the ions beyond the cell.", "light": "Missed. All 16 energies were too low, by 0.45 eV on average (17%; DD-r²SCAN's missed by 12% and HISS's by 11%) and by up to 1.3 in ZnO, though changes over 0.2 eV within a host all had the right sign. Ten widths in GaN were within 11% on average, but their order was unreliable.", "cross_sections": "Missed badly. 30 of 44 got a value. The 16 that release under three times their relaxation energy were off by a median factor of 10, and by up to 10⁵. The other 14 were off by a median factor of about 6,000, and by up to 10¹⁰ or more, nearly all too low, as were all 7 at attractive centres.", "barriers": "Missed. The cross-sections' own had a value for only 11, which missed by 0.02 eV on average, or as much as their size. Of the 16 classical barriers on the curves, 8 were under 0.1 eV, and the rest were 0.12 to 2.3 eV. So a high barrier or a small cross-section here doesn't show that the real capture is slow."}, "known_error": "A random sample, of 69 levels of 25 defects, was repeated in HSE06 in a cell about twice as large, at one k-point. In gaps over 2 eV the levels moved by 0.3% of the gap on average, the relaxation energies by 1.5% of their mean and the barriers by 5% of theirs. In narrower gaps those were 1.3%, 7% and 27%, the last mostly in a few cases. Cross-sections typically moved under twofold, but at worst by over 10⁵ (in Ge). By the later, fuller set of those repeats, about one in nine distances between the minima, and one in seven Huang–Rhys factors, moved by 10% or more. Searching 26 crossings in all coordinates changed their barriers by about 20% of their mean, and lowered 5 by over 0.1 eV. In a small cell, VASP's HSE06 repeated 172 sums of the two relaxation energies to 0.3% of their mean in the wider gaps, and to 0.5% in the narrower. In one more it ended in another electronic state, and was 55% higher. A barrier that rests on an extended curve is rough. Searching 61 defects again, with three times the random moves, found a lower state at 7 of their 183 stable charges (4%).", "definitions": "Q is the mass-weighted distance along the straight line from the higher charge's minimum (x = 0) to the lower's (x = 1). A charge's relaxation energy is its energy at the other's structure above its own minimum. Its phonon energy is from the cell's curvature along Q about that minimum, and its Huang–Rhys factor counts the phonons in its relaxation. A barrier on the curves is the least classical energy at which the two states meet, with the carrier at its band's edge. Tunnelling or a crossing off the line can make a real activation energy far lower, and a repulsive centre's field adds to it. Marcus's is (released − λ)²/4λ, for the mean relaxation energy λ, where the two are within twofold. A capture is inverted if it releases more than the final charge's relaxation energy. Light's energies are vertical ones, between the level and that band's edge. They're given where they lie in the gap and both charges keep the carrier on the defect, and don't show that it glows. A width is at half height, for a Gaussian. It takes one vibration along the line for all those in the cell, and so is narrower than they would give wherever soft and stiff ones both take part. A cross-section is for direct capture by many phonons alone, into one final structure, and is the coefficient over √(3kT/m), with the density-of-states mass. It leaves out capture through excited or hydrogen-like states, other vibrations, Auger capture and light, so a real one can be far larger. The carrier is taken to be in its band, though many oxides trap holes by themselves. A host's atom between the sites, with an empty site beside it, has sometimes just swung aside by about 1 Å, with its bonds whole. A small v is a vacancy.", "notes_with_values_in_HSE06_unless_they_name_another_method": ["In this host HSE06 traps a hole with no defect, about 0.11 eV from its band's edge. So a defect binds one only by as much as its level is deeper than that.", "Some of these results are doubtful; see the notes after them."], "band_gap_eV": {"HSE06": 5.72, "DD-r²SCAN": 6.58, "HISS": 6.58, "r²SCAN": 4.59}, "level_above_valence_band_eV": {"HSE06": 1.34, "DD-r²SCAN": 1.82, "HISS": 1.91, "r²SCAN": 0.59}, "distance_between_the_minima_u½Å": {"HSE06": 2.81, "DD-r²SCAN": 2.85, "HISS": 2.86, "r²SCAN": 2.7}, "longest_move_of_an_atom_Å": {"HSE06": 0.14, "DD-r²SCAN": 0.16, "HISS": 0.16, "r²SCAN": 0.14}, "part_of_each_relaxation_energy_from_ions_beyond_the_cell_eV": 0.28, "states": [{"charge": 3, "net_spin_μB": 1, "structure_in_HSE06": "One F lies on a 3-fold site of O, with 3 Hf at 2.17 to 2.28 Å, 5 O at 2.48 to 2.77 Å and 1 N at 2.59 Å. One N lies 0.71 Å from a 3-fold site of O, with 1 O at 1.37 Å and 3 Hf at 2.23 to 2.42 Å. Those two atoms are 2.59 Å apart. Of the host's other atoms, these have drawn apart: Hf–O from 2.14 to 3.15 Å.", "relaxation_is_a_rough_one_from_an_extended_curve_in": "r²SCAN", "relaxation_energy_eV": {"HSE06": 1.34, "DD-r²SCAN": 1.4, "HISS": 1.48, "r²SCAN": 1.17}, "phonon_energy_meV": {"HSE06": 34, "DD-r²SCAN": 34, "HISS": 35, "r²SCAN": 33}, "Huang_Rhys_factor": {"HSE06": 34.0, "DD-r²SCAN": 36.0, "HISS": 38.0, "r²SCAN": 30.0}}, {"charge": 2, "net_spin_μB": 0, "structure_in_HSE06": "One F lies on a 3-fold site of O, with 3 Hf at 2.15 to 2.28 Å, 5 O at 2.49 to 2.77 Å and 1 N at 2.73 Å. One N lies 0.60 Å from a 3-fold site of O, with 1 O at 1.49 Å and 3 Hf at 2.15 to 2.22 Å. Those two atoms are 2.73 Å apart. Of the host's other atoms, these have drawn apart: Hf–O from 2.14 to 3.04 Å.", "relaxation_energy_eV": {"HSE06": 1.37, "DD-r²SCAN": 1.41, "HISS": 1.47, "r²SCAN": 1.27}, "phonon_energy_meV": {"HSE06": 35, "DD-r²SCAN": 35, "HISS": 36, "r²SCAN": 34}, "Huang_Rhys_factor": {"HSE06": 35.0, "DD-r²SCAN": 36.0, "HISS": 37.0, "r²SCAN": 32.0}}], "electron_capture": {"reaction": "F_O–N_O(+3) + e⁻ → F_O–N_O(+2)", "centre": "attractive", "energy_released_eV": {"HSE06": 4.38, "DD-r²SCAN": 4.76, "HISS": 4.66, "r²SCAN": 4.0}, "barrier_on_the_curves_eV": {"DD-r²SCAN": "over 2.5"}, "Marcus's_barrier_eV": {"HSE06": 1.69, "DD-r²SCAN": 2.01, "HISS": 1.73, "r²SCAN": 1.57}, "emitted_light_eV": {"HSE06": 3.01, "DD-r²SCAN": 3.35, "HISS": 3.19, "r²SCAN": 2.72}, "its_width_at_0_K_eV": {"HSE06": 0.57, "DD-r²SCAN": 0.58, "HISS": 0.59, "r²SCAN": 0.56}, "absorbed_light_that_frees_the_carrier_eV": {"DD-r²SCAN": 6.16, "HISS": 6.14}, "doubts_on_the_cross_section": "In HSE06 the capture releases over three times its relaxation energy, where one vibration gives far too little, and other routes usually take over. An attractive centre often captures much faster through its hydrogen-like states.", "direct_multiphonon_cross_section_at_300_K_cm²": {"HSE06": "under 1e-24", "DD-r²SCAN": "under 1e-24", "HISS": "under 1e-24", "r²SCAN": "under 1e-24"}, "in_HSE06": {"coupling_eV_per_u½Å": 0.0013, "coupling_taken_at": "F_O–N_O(+2)", "Sommerfeld_factor_at_300_K": 31.0}}, "hole_capture": {"reaction": "F_O–N_O(+2) + h⁺ → F_O–N_O(+3)", "centre": "repulsive", "energy_released_eV": {"HSE06": 1.34, "DD-r²SCAN": 1.82, "HISS": 1.91, "r²SCAN": 0.59}, "barrier_on_the_curves_eV": {"HSE06": 0.0, "DD-r²SCAN": 0.04, "HISS": 0.04, "r²SCAN": 0.08}, "Marcus's_barrier_eV": {"HSE06": 0.0, "DD-r²SCAN": 0.03, "HISS": 0.03, "r²SCAN": 0.08}, "emitted_light_eV": {"DD-r²SCAN": 0.42, "HISS": 0.44}, "absorbed_light_that_frees_the_carrier_eV": {"HSE06": 2.71, "DD-r²SCAN": 3.23, "HISS": 3.38, "r²SCAN": 1.86}, "doubts_on_the_cross_section": "A point charge overstates the repulsion of so heavy or weakly screened a carrier.", "direct_multiphonon_cross_section_at_300_K_cm²": {"HSE06": 1.2e-20, "DD-r²SCAN": 5.3e-21, "HISS": 5.1e-21, "r²SCAN": 5.8e-22}, "its_range_among_the_hybrids_in_decades": 0.4, "in_HSE06": {"coupling_eV_per_u½Å": 0.0081, "coupling_taken_at": "F_O–N_O(+3)", "Sommerfeld_factor_at_300_K": 6.9e-06, "coefficient_at_300_K_cm³_per_s": 8e-14, "cross_section_cm²": {"150 K": 3.8e-22, "450 K": 5.6e-20}, "its_activation_energy_near_300_K_eV": 0.11}}, "agreement_between_methods": {"the_level_lies": {"in the gap's lower half": "HSE06, DD-r²SCAN, HISS and r²SCAN"}, "the_lower_barrier_on_the_curves_is": {"the hole's": "HSE06, DD-r²SCAN, HISS and r²SCAN"}, "the_electron's_capture_is": {"inverted": "HSE06, DD-r²SCAN, HISS and r²SCAN"}, "the_hole's_capture_is": {"not inverted": "HSE06 and r²SCAN", "inverted": "DD-r²SCAN and HISS"}, "range_of_λ_among_the_hybrids_as_percent_of_its_mean": 8}, "atoms_in_HSE06": {"orbital_that_takes_the_carrier": "By Löwdin's projections at x = 0.5 and one k-point, which can make like atoms differ, it has 57% on N1 (mostly p), 11% on O1 (mostly p) and 9% on Hf5 (mostly d), and 1% on the half of the atoms that is furthest from the defect.", "bonds_and_near_distances_that_change_most_Å_from_+3_to_+2": ["Hf5–N1 2.425 → 2.216", "O1–N1 1.366 → 1.494", "Hf5–O1 2.174 → 2.064", "Hf4–N1 2.286 → 2.178", "Hf6–O1 2.270 → 2.180", "O8–Hf2 2.122 → 2.206"], "columns": "atom | place at x = 0, in Å from the defect's middle | move to x = 1, in Å | moments at x = 0 and 1, in μB | Bader charges likewise", "nearest_atoms": ["F1 | -0.06 -1.10 -0.68 | 0.00 -0.02 -0.01 | 0.01 0.00 | -0.81 -0.81", "N1 | 0.06 1.10 0.68 | 0.07 0.12 0.01 | 0.60 0.00 | -0.56 -1.00", "O1 | 0.01 0.72 1.99 | -0.03 0.03 0.11 | 0.17 0.00 | -0.87 -0.97", "Hf1 | -1.41 -2.59 0.12 | 0.00 0.00 -0.01 | 0.00 0.00 | 2.80 2.79", "Hf2 | 1.74 0.10 -0.39 | -0.06 0.04 0.07 | 0.01 0.00 | 2.75 2.75", "Hf3 | -0.94 -0.26 -2.60 | 0.00 0.01 0.01 | 0.00 0.00 | 2.79 2.79", "Hf4 | -1.44 2.73 0.08 | 0.06 -0.03 0.03 | 0.01 0.00 | 2.74 2.74", "Hf5 | 1.24 2.49 2.27 | -0.03 -0.09 -0.05 | 0.06 0.00 | 2.73 2.71", "O2 | -2.36 -1.43 -1.54 | -0.01 0.00 0.00 | 0.00 0.00 | -1.40 -1.41", "O3 | 0.74 0.86 -2.07 | -0.01 0.01 0.00 | 0.00 0.00 | -1.37 -1.37", "O4 | 2.63 1.22 1.21 | 0.10 -0.04 0.04 | 0.03 0.00 | -1.40 -1.40", "O5 | -2.51 1.15 1.26 | -0.02 0.01 0.00 | 0.01 0.00 | -1.39 -1.39", "O6 | -0.56 3.33 1.94 | -0.01 0.06 0.03 | 0.02 0.00 | -1.35 -1.36", "O7 | 0.28 -1.75 -3.27 | -0.01 0.00 0.00 | 0.00 0.00 | -1.36 -1.36", "O8 | 2.63 -1.42 -1.58 | -0.01 0.00 0.01 | 0.00 0.00 | -1.40 -1.40", "Hf6 | -1.89 -0.36 2.61 | 0.04 0.02 -0.03 | 0.01 0.00 | 2.77 2.78"]}, "curves_in_HSE06": {"columns": "x | Q in u½Å | the cell's energy in eV above its own minimum, of F_O–N_O(+3) | of F_O–N_O(+2). Brackets mark a point that the curve leaves out, as one charge's electrons are changing their state there or before it, and a dash one that wasn't obtained.", "points": ["-1.52 | -4.28 | 2.598 | 6.420", "-1.12 | -3.14 | 1.401 | 4.638", "-0.74 | -2.07 | 0.602 | 3.170", "-0.36 | -1.01 | 0.142 | 1.977", "0.00 | 0.00 | 0.000 | 1.088", "0.25 | 0.70 | 0.068 | 0.618", "0.50 | 1.40 | 0.271 | 0.278", "0.75 | 2.11 | 0.602 | 0.070", "1.00 | 2.81 | 1.055 | 0.000", "1.35 | 3.80 | (1.829) | 0.145", "1.72 | 4.82 | – | 0.608", "2.08 | 5.84 | – | 1.409", "2.45 | 6.89 | – | 2.609"]}, "host_crystal": {"primitive_cell_Å": ["5.1136 0.0000 -0.0068", "0.0000 5.1816 0.0000", "-0.8647 0.0000 5.2237"], "supercell_matrix": [[-1, 2, -1], [1, 2, 1], [2, -1, -1]], "nearest_image_Å": 12.4, "means_over_directions_in_r²SCAN": {"optical_permittivity": 4.55, "static_permittivity": 17.6, "mean_longitudinal_optical_phonon_meV": 83}, "masses_of_one_band_and_valley_in_HSE06": {"electron": {"density_of_states": 1.6, "harmonic_mean": 1.3}, "hole": {"density_of_states": 3.1, "harmonic_mean": 2.7}}}, "notes_on_the_results": {"notes_with_values_in_HSE06_unless_they_name_another_method": ["This F_O–N_O(+3) lies 0.20 eV above the lowest that was found at that charge, and so is metastable. The level between the two charges' lowest states is at 1.54 eV from the valence band's edge.", "F_O–N_O(+2) is never the lowest charge (a negative U), by at least 0.04 eV: +3 and 0 are equal at 1.50 eV from the valence band's edge, though their lowest states and its own aren't all on one kind of site.", "In the search for starts this pair at +3 lay above its separated parts at every Fermi level, so there it isn't bound, and would last only while they can't move."]}, "run_times": ["HSE06 relaxation and search for lower electronic states in our DFT code, 4 runs (144 atoms): 30 to 62 s each on one H100.", "HSE06 in our DFT code: both charges' relaxations, the points of both curves, and the searches for lower electronic states (144 atoms): 302 s on one H100.", "HSE06 relaxation of the perfect supercell, and band edges in the primitive cell, in our DFT code (144 atoms): 19 s on one H200.", "HSE06 electron–phonon couplings with the band edges in our DFT code (144 atoms): 188 s on one H100.", "DD-r²SCAN in our DFT code: both charges' relaxations, the points of both curves, and the searches for lower electronic states (144 atoms): 364 s on one H100.", "DD-r²SCAN relaxation of the perfect supercell, and band edges in the primitive cell, in our DFT code (144 atoms): 26 s on one H200.", "HISS in our DFT code: both charges' relaxations, the points of both curves, and the searches for lower electronic states (144 atoms): 350 s on one H100.", "HISS relaxation of the perfect supercell, and band edges in the primitive cell, in our DFT code (144 atoms): 49 s on one H200.", "r²SCAN in our DFT code: both charges' relaxations, the points of both curves, and the searches for lower electronic states (144 atoms): 1,417 s on 32 vCPUs (AMD EPYC 9755).", "r²SCAN relaxation of the perfect supercell, and band edges in the primitive cell, in our DFT code (144 atoms): 21 s on 32 vCPUs (AMD EPYC)."]}